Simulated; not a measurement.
{"formula": "Ca2RhAg", "space_group": "P4/mmm", "property": "plasma frequency and Fermi velocity", "method": {"name": "r²SCAN", "program": "The DFT code and BoltzTraP2 26.3.1", "known_error": "In our tests on 28 metals, its plasma frequencies missed the measured ones by 13% in the median and were mostly too high, most of all in the magnets Fe and FeSn, at 1.7 and 2.6 times the measured."}, "notes": ["BoltzTraP2 interpolated the bands from 532 irreducible k-points. The sums over the Fermi surface are at 300 K, without spin–orbit coupling. The plasma frequency is Drude's, unscreened. All electrons are taken to have one mean free path λ, which isn't calculated. Correlations that make electrons heavier are left out."], "caution": "The crystal's structure or ground state is in some doubt; see the notes after the results.", "structure": {"cell": {"a": 5.041, "c": 3.455}, "sites": [["Ca", "2e", 0, 0.5, 0.5], ["Rh", "1a", 0, 0, 0], ["Ag", "1c", 0.5, 0.5, 0]], "relaxed_in": "r²SCAN", "starting_structure": "a calculated one from the Alexandria database"}, "values": {"plasma_frequency_eV": 4.22, "rms_fermi_velocity_1e5_m_per_s": 6.78, "resistivity_times_mean_free_path_1e-16_ohm_m2": 19.9, "lowest_plasma_frequency_eV": 4.22, "highest_plasma_frequency_eV": 4.23, "resistivity_times_mean_free_path_along_best_axis_1e-16_ohm_m2": 19.0, "resistivity_times_mean_free_path_along_worst_axis_1e-16_ohm_m2": 20.4}, "ground_state": {"method": "r²SCAN", "program": "dft", "energy_above_hull_meV_per_atom": 73, "magnetic_order": "none"}, "notes_on_the_results": {"notes": ["The plasma frequency is 4.23 eV in the ab plane and 4.22 along c, with a root mean square of 4.22. On their own k-mesh, these sums have 0.33 states per eV and atom at the Fermi level.", "The resistivity times λ is 20.4 × 10⁻¹⁶ Ω m² in the ab plane and 19.0 along c, with a harmonic mean of 19.9.", "The remaining notes are on the crystal's structure and ground state.", "Another structure of this formula, one from Alexandria in space group P4/mmm too but with its atoms arranged differently, lies 49 meV per atom below the crystal."]}, "run_times": {"this_property": ["r²SCAN single point with band energies, 5 runs (4 atoms, 504 k-points): from 10 s to 22 s (both of those: bands at 320 k-points) on 4 vCPUs, summing to 74 s.", "BoltzTraP2, band interpolation and Boltzmann transport, 3 runs (4 atoms, 4 bands): from 12 s (96 irreducible k-points) to 14 s (532 irreducible k-points) on 4 vCPUs (AMD EPYC), summing to 38 s.", "Together these used 7.5 vCPU-minutes."]}}